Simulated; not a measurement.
{"series": "A molecule breaks one of a surface atom's bonds (the etchant: HF; the proton's relay: HF; the atom's end groups: (OH); the atom's bonds to the solid: 3; the kind of bond: an end group's)", "what_changes": "the surface and its site", "about": "These values are gathered from the members' own records, and the series may have further members that aren't given here. A pair of members is compared in the methods that have both. The methods disagree on it if two put it in opposite orders, each by more than any stated margin, and it's otherwise too close to tell if one is within that margin. Signs are counted likewise. A percentage is null where the mean size is within the margin. Agreement between methods doesn't show that they're right.", "quantities": [{"quantity": "the barrier from the lowest earlier minimum on the surface to the saddle, in eV", "methods_and_checks": [{"for": ["Ge(100)-(2×1), with one OH and one H on each dimer, and every OH on the same side of the row; site 2; (*Ge)₂(*GeH)Ge(OH); bond to OH", "Si(111), with one OH on each top Si atom; site 1; (*Si)₃Si(OH); bond to OH", "Si₀.₅Ge₀.₅(100), with OH on each dimer's Si and H on its Ge, on alternate sides of the row; site 4; (*Ge)₂(*GeH)Si(OH); bond to OH", "Si₀.₅Ge₀.₅(100), with OH on each dimer's Si and H on its Ge, on alternate sides of the row; site 6; (*GeH)(*Si)₂Si(OH); bond to OH", "amorphous SiO₂ with 1.4 free OH per nm²; site 1; (*O)₃Si(OH); bond to OH", "amorphous SiO₂ with 1.4 free OH per nm²; site 2; (*O)₃Si(OH); bond to OH", "amorphous SiO₂ with 2.1 OSiMe₃ and 2.1 OH per nm²; site 2; (*O)₃Si(OH); bond to OH", "α-quartz SiO₂(10-10) with 7.6 vicinal silanols per nm²; site 1; (*O)₃Si(OH); bond to OH"], "about": "Plane-wave PAW DFT on slabs in VASP 6.6.1, with no zero-point terms. A learned potential proposed the structures, r²SCAN+rVV10 converged them, and any other method is a single point on those. Where 17 saddles from the same search were set against experiments, mostly for small molecules on silicon and metals, r²SCAN+rVV10's energy from the gas was off by 0.38 eV on average (70% of their mean size), and too low in 16. Against seven measured activation energies of eliminations from silanes, halodisilanes and germanes in the gas, r²SCAN+rVV10 with zero-point terms was off by 0.18 eV on average (8%), and missed our mark on the changes between like reactions (0.28 eV off, or about 100% of their mean size). On those molecules ωB97M-V (7%) and CCSD(T) (5%) met our marks. The highest step of one atom's removal didn't predict the measured activation energies of eight whole etches of Si and SiO₂, and missed our mark. Three of those, all by halogens or their atoms, had a stage for which no path to a stable product was found, and the other five were off by 0.8 eV on average (about 80%). These checks, and any counts of repeated searches, are from calculations in our DFT code, another code. The quickest 26 of 28 steps that were searched afresh in both codes had the same sort of outcome, though in one a search found only a part of the path. Their r²SCAN+rVV10 barriers and other energies differed by a mean 0.018 eV (under 2%), and by at most 0.05 eV but for two reaction energies (0.13 and 0.28 eV), whose searches probably found different products. The other 2 weren't compared. RPBE has no dispersion term, so can put a state that dispersion binds, as it does a large adsorbed molecule, far too high. The methods' agreement is therefore also counted without it. A value “on a cluster” is a hybrid's on the slab, corrected to the named method on a cluster that is cut from it, and so isn't independent of that hybrid's."}, {"for": ["amorphous Si₂N₂O with 1.7 NH₂, 3.4 OH and 3.4 NH per nm²; site 1; (*NH)₂(*O)Si(OH); bond to OH", "β-Si₃N₄(0001) with 6.0 OH and 6.0 NH per nm²; site 1; (*N)₂(*NH)Si(OH); bond to OH"], "about": "Plane-wave PAW DFT on slabs in VASP 6.6.1, with no zero-point terms. A learned potential proposed the structures, r²SCAN+rVV10 converged them, and any other method is a single point on those. Where 17 saddles from the same search were set against experiments, mostly for small molecules on silicon and metals, r²SCAN+rVV10's energy from the gas was off by 0.38 eV on average (70% of their mean size), and too low in 16. Against seven measured activation energies of eliminations from silanes, halodisilanes and germanes in the gas, r²SCAN+rVV10 with zero-point terms was off by 0.18 eV on average (8%), and missed our mark on the changes between like reactions (0.28 eV off, or about 100% of their mean size). On those molecules ωB97M-V (7%) and CCSD(T) (5%) met our marks. The highest step of one atom's removal didn't predict the measured activation energies of eight whole etches of Si and SiO₂, and missed our mark. Three of those, all by halogens or their atoms, had a stage for which no path to a stable product was found, and the other five were off by 0.8 eV on average (about 80%). These checks, and any counts of repeated searches, are from calculations in our DFT code, another code. The quickest 26 of 28 steps that were searched afresh in both codes had the same sort of outcome, though in one a search found only a part of the path. Their r²SCAN+rVV10 barriers and other energies differed by a mean 0.018 eV (under 2%), and by at most 0.05 eV but for two reaction energies (0.13 and 0.28 eV), whose searches probably found different products. The other 2 weren't compared. RPBE has no dispersion term, so can put a state that dispersion binds, as it does a large adsorbed molecule, far too high. The methods' agreement is therefore also counted without it."}], "members": [{"member": "Ge(100)-(2×1), with one OH and one H on each dimer, and every OH on the same side of the row; site 2; (*Ge)₂(*GeH)Ge(OH); bond to OH", "note": "It counts from an adsorbed form off the path, and 0.31 eV of it in r²SCAN+rVV10 is only the rise from there to the path's start.", "r²SCAN+rVV10": 0.62, "CCSD(T) on a cluster": 0.8, "HSE06-D3(BJ)": 0.71, "rev-vdW-DF2": 0.62, "RPBE": 0.58, "ωB97M-V on a cluster": 0.66}, {"member": "Si(111), with one OH on each top Si atom; site 1; (*Si)₃Si(OH); bond to OH", "note": "Its own record lists a doubt.", "r²SCAN+rVV10": 1.04, "CCSD(T) on a cluster": 1.25, "HSE06-D3(BJ)": 1.15, "rev-vdW-DF2": 1.0, "RPBE": 1.16, "ωB97M-V on a cluster": 1.09}, {"member": "Si₀.₅Ge₀.₅(100), with OH on each dimer's Si and H on its Ge, on alternate sides of the row; site 4; (*Ge)₂(*GeH)Si(OH); bond to OH", "note": "Its own record lists a doubt.", "r²SCAN+rVV10": 1.0, "CCSD(T) on a cluster": 1.25, "HSE06-D3(BJ)": 1.09, "rev-vdW-DF2": 0.93, "RPBE": 0.96, "ωB97M-V on a cluster": 1.09}, {"member": "Si₀.₅Ge₀.₅(100), with OH on each dimer's Si and H on its Ge, on alternate sides of the row; site 6; (*GeH)(*Si)₂Si(OH); bond to OH", "note": "Its own record lists a doubt.", "r²SCAN+rVV10": 0.91, "CCSD(T) on a cluster": 1.17, "HSE06-D3(BJ)": 1.03, "rev-vdW-DF2": 0.86, "RPBE": 1.04, "ωB97M-V on a cluster": 1.01}, {"member": "amorphous SiO₂ with 1.4 free OH per nm²; site 1; (*O)₃Si(OH); bond to OH", "note": "Its own record lists a doubt. Its adsorbed state has a molecule bonded to another atom than the reacting one, and a rise from there includes any release of that. ", "r²SCAN+rVV10": 1.05, "HSE06-D3(BJ)": 1.05, "rev-vdW-DF2": 1.01, "RPBE": 0.99, "ωB97M-V on a cluster": 1.11}, {"member": "amorphous SiO₂ with 1.4 free OH per nm²; site 2; (*O)₃Si(OH); bond to OH", "note": "Its own record lists a doubt. It counts from an adsorbed form off the path, and 0.39 eV of it in r²SCAN+rVV10 is only the rise from there to the path's start.", "r²SCAN+rVV10": 0.96, "HSE06-D3(BJ)": 1.03, "rev-vdW-DF2": 0.92, "RPBE": 0.94, "ωB97M-V on a cluster": 1.04}, {"member": "amorphous SiO₂ with 2.1 OSiMe₃ and 2.1 OH per nm²; site 2; (*O)₃Si(OH); bond to OH", "note": "Its own record lists a doubt.", "r²SCAN+rVV10": 0.95, "CCSD(T) on a cluster": 1.0, "HSE06-D3(BJ)": 1.03, "rev-vdW-DF2": 0.96, "RPBE": 0.97, "ωB97M-V on a cluster": 0.93}, {"member": "amorphous Si₂N₂O with 1.7 NH₂, 3.4 OH and 3.4 NH per nm²; site 1; (*NH)₂(*O)Si(OH); bond to OH", "note": "Only a later part of the step has a saddle."}, {"member": "α-quartz SiO₂(10-10) with 7.6 vicinal silanols per nm²; site 1; (*O)₃Si(OH); bond to OH", "r²SCAN+rVV10": 0.94, "CCSD(T) on a cluster": 1.15, "HSE06-D3(BJ)": 1.11, "rev-vdW-DF2": 1.02, "RPBE": 1.52, "ωB97M-V on a cluster": 1.03}, {"member": "β-Si₃N₄(0001) with 6.0 OH and 6.0 NH per nm²; site 1; (*N)₂(*NH)Si(OH); bond to OH", "note": "No path was found."}], "agreement": {"margin": 0.03, "all methods but CCSD(T) on a cluster and RPBE and ωB97M-V on a cluster": {"on_each_member's_sign": {"agree": 8, "disagree": 0}, "on_each_pair's_order": {"agree": 12, "disagree": 3, "too_close_to_tell": 13}}, "all methods": {"on_each_member's_sign": {"agree": 8, "disagree": 0}, "on_each_pair's_order": {"agree": 10, "disagree": 9, "too_close_to_tell": 9}}, "HSE06-D3(BJ) against r²SCAN+rVV10": {"on_each_member's_sign": {"agree": 8, "disagree": 0}, "on_each_pair's_order": {"agree": 15, "disagree": 2, "too_close_to_tell": 11}, "mean_difference": 0.0913, "mean_absolute_difference_as_percent_of_the_mean_size": 9.8, "mean_absolute_difference_in_changes_between_members_as_percent_of_their_mean_size": 39.7}, "rev-vdW-DF2 against r²SCAN+rVV10": {"on_each_member's_sign": {"agree": 8, "disagree": 0}, "on_each_pair's_order": {"agree": 18, "disagree": 1, "too_close_to_tell": 9}, "mean_difference": -0.0187, "mean_absolute_difference_as_percent_of_the_mean_size": 4.4, "mean_absolute_difference_in_changes_between_members_as_percent_of_their_mean_size": 38.2}, "RPBE against r²SCAN+rVV10": {"on_each_member's_sign": {"agree": 8, "disagree": 0}, "on_each_pair's_order": {"agree": 12, "disagree": 7, "too_close_to_tell": 9}, "mean_difference": 0.0862, "mean_absolute_difference_as_percent_of_the_mean_size": 13.5, "mean_absolute_difference_in_changes_between_members_as_percent_of_their_mean_size": 151.9}, "ωB97M-V on a cluster against r²SCAN+rVV10": {"on_each_member's_sign": {"agree": 8, "disagree": 0}, "on_each_pair's_order": {"agree": 19, "disagree": 1, "too_close_to_tell": 8}, "mean_difference": 0.0613, "mean_absolute_difference_as_percent_of_the_mean_size": 7.1, "mean_absolute_difference_in_changes_between_members_as_percent_of_their_mean_size": 31.9}, "CCSD(T) on a cluster against r²SCAN+rVV10": {"on_each_member's_sign": {"agree": 6, "disagree": 0}, "on_each_pair's_order": {"agree": 11, "disagree": 1, "too_close_to_tell": 3}, "mean_difference": 0.193, "mean_absolute_difference_as_percent_of_the_mean_size": 21.2, "mean_absolute_difference_in_changes_between_members_as_percent_of_their_mean_size": 52.9}}}, {"quantity": "the largest rise on the whole way from the reactants to the products, any desorption included, in eV", "methods_and_checks": [{"for": ["Ge(100)-(2×1), with one OH and one H on each dimer, and every OH on the same side of the row; site 2; (*Ge)₂(*GeH)Ge(OH); bond to OH", "Si(111), with one OH on each top Si atom; site 1; (*Si)₃Si(OH); bond to OH", "Si₀.₅Ge₀.₅(100), with OH on each dimer's Si and H on its Ge, on alternate sides of the row; site 4; (*Ge)₂(*GeH)Si(OH); bond to OH", "Si₀.₅Ge₀.₅(100), with OH on each dimer's Si and H on its Ge, on alternate sides of the row; site 6; (*GeH)(*Si)₂Si(OH); bond to OH", "amorphous SiO₂ with 1.4 free OH per nm²; site 1; (*O)₃Si(OH); bond to OH", "amorphous SiO₂ with 1.4 free OH per nm²; site 2; (*O)₃Si(OH); bond to OH", "amorphous SiO₂ with 2.1 OSiMe₃ and 2.1 OH per nm²; site 2; (*O)₃Si(OH); bond to OH", "α-quartz SiO₂(10-10) with 7.6 vicinal silanols per nm²; site 1; (*O)₃Si(OH); bond to OH"], "about": "Plane-wave PAW DFT on slabs in VASP 6.6.1, with no zero-point terms. A learned potential proposed the structures, r²SCAN+rVV10 converged them, and any other method is a single point on those. Where 17 saddles from the same search were set against experiments, mostly for small molecules on silicon and metals, r²SCAN+rVV10's energy from the gas was off by 0.38 eV on average (70% of their mean size), and too low in 16. Against seven measured activation energies of eliminations from silanes, halodisilanes and germanes in the gas, r²SCAN+rVV10 with zero-point terms was off by 0.18 eV on average (8%), and missed our mark on the changes between like reactions (0.28 eV off, or about 100% of their mean size). On those molecules ωB97M-V (7%) and CCSD(T) (5%) met our marks. The highest step of one atom's removal didn't predict the measured activation energies of eight whole etches of Si and SiO₂, and missed our mark. Three of those, all by halogens or their atoms, had a stage for which no path to a stable product was found, and the other five were off by 0.8 eV on average (about 80%). These checks, and any counts of repeated searches, are from calculations in our DFT code, another code. The quickest 26 of 28 steps that were searched afresh in both codes had the same sort of outcome, though in one a search found only a part of the path. Their r²SCAN+rVV10 barriers and other energies differed by a mean 0.018 eV (under 2%), and by at most 0.05 eV but for two reaction energies (0.13 and 0.28 eV), whose searches probably found different products. The other 2 weren't compared. RPBE has no dispersion term, so can put a state that dispersion binds, as it does a large adsorbed molecule, far too high. The methods' agreement is therefore also counted without it. A value “on a cluster” is a hybrid's on the slab, corrected to the named method on a cluster that is cut from it, and so isn't independent of that hybrid's."}, {"for": ["amorphous Si₂N₂O with 1.7 NH₂, 3.4 OH and 3.4 NH per nm²; site 1; (*NH)₂(*O)Si(OH); bond to OH", "β-Si₃N₄(0001) with 6.0 OH and 6.0 NH per nm²; site 1; (*N)₂(*NH)Si(OH); bond to OH"], "about": "Plane-wave PAW DFT on slabs in VASP 6.6.1, with no zero-point terms. A learned potential proposed the structures, r²SCAN+rVV10 converged them, and any other method is a single point on those. Where 17 saddles from the same search were set against experiments, mostly for small molecules on silicon and metals, r²SCAN+rVV10's energy from the gas was off by 0.38 eV on average (70% of their mean size), and too low in 16. Against seven measured activation energies of eliminations from silanes, halodisilanes and germanes in the gas, r²SCAN+rVV10 with zero-point terms was off by 0.18 eV on average (8%), and missed our mark on the changes between like reactions (0.28 eV off, or about 100% of their mean size). On those molecules ωB97M-V (7%) and CCSD(T) (5%) met our marks. The highest step of one atom's removal didn't predict the measured activation energies of eight whole etches of Si and SiO₂, and missed our mark. Three of those, all by halogens or their atoms, had a stage for which no path to a stable product was found, and the other five were off by 0.8 eV on average (about 80%). These checks, and any counts of repeated searches, are from calculations in our DFT code, another code. The quickest 26 of 28 steps that were searched afresh in both codes had the same sort of outcome, though in one a search found only a part of the path. Their r²SCAN+rVV10 barriers and other energies differed by a mean 0.018 eV (under 2%), and by at most 0.05 eV but for two reaction energies (0.13 and 0.28 eV), whose searches probably found different products. The other 2 weren't compared. RPBE has no dispersion term, so can put a state that dispersion binds, as it does a large adsorbed molecule, far too high. The methods' agreement is therefore also counted without it."}], "members": [{"member": "Ge(100)-(2×1), with one OH and one H on each dimer, and every OH on the same side of the row; site 2; (*Ge)₂(*GeH)Ge(OH); bond to OH", "note": "It includes the relay's own desorption.", "r²SCAN+rVV10": 1.43, "CCSD(T) on a cluster": 1.25, "HSE06-D3(BJ)": 1.32, "rev-vdW-DF2": 1.35, "RPBE": 0.59, "ωB97M-V on a cluster": 1.27}, {"member": "Si(111), with one OH on each top Si atom; site 1; (*Si)₃Si(OH); bond to OH", "note": "Its own record lists a doubt. It includes the relay's own desorption.", "r²SCAN+rVV10": 1.44, "CCSD(T) on a cluster": 1.25, "HSE06-D3(BJ)": 1.3, "rev-vdW-DF2": 1.34, "RPBE": 1.16, "ωB97M-V on a cluster": 1.25}, {"member": "Si₀.₅Ge₀.₅(100), with OH on each dimer's Si and H on its Ge, on alternate sides of the row; site 4; (*Ge)₂(*GeH)Si(OH); bond to OH", "note": "Its own record lists a doubt. It includes the relay's own desorption.", "r²SCAN+rVV10": 1.05, "CCSD(T) on a cluster": 1.25, "HSE06-D3(BJ)": 1.09, "rev-vdW-DF2": 0.99, "RPBE": 0.96, "ωB97M-V on a cluster": 1.09}, {"member": "Si₀.₅Ge₀.₅(100), with OH on each dimer's Si and H on its Ge, on alternate sides of the row; site 6; (*GeH)(*Si)₂Si(OH); bond to OH", "note": "Its own record lists a doubt. It includes the relay's own desorption.", "r²SCAN+rVV10": 1.06, "CCSD(T) on a cluster": 1.17, "HSE06-D3(BJ)": 1.03, "rev-vdW-DF2": 1.01, "RPBE": 1.04, "ωB97M-V on a cluster": 1.01}, {"member": "amorphous SiO₂ with 1.4 free OH per nm²; site 1; (*O)₃Si(OH); bond to OH", "note": "Its own record lists a doubt. Its adsorbed state has a molecule bonded to another atom than the reacting one, and a rise from there includes any release of that. ", "r²SCAN+rVV10": 1.07, "HSE06-D3(BJ)": 1.05, "rev-vdW-DF2": 1.01, "RPBE": 0.99, "ωB97M-V on a cluster": 1.11}, {"member": "amorphous SiO₂ with 1.4 free OH per nm²; site 2; (*O)₃Si(OH); bond to OH", "note": "Its own record lists a doubt. It counts from an adsorbed form off the path, and 0.39 eV of it in r²SCAN+rVV10 is only the rise from there to the path's start.", "r²SCAN+rVV10": 0.96, "HSE06-D3(BJ)": 1.03, "rev-vdW-DF2": 0.92, "RPBE": 0.94, "ωB97M-V on a cluster": 1.04}, {"member": "amorphous SiO₂ with 2.1 OSiMe₃ and 2.1 OH per nm²; site 2; (*O)₃Si(OH); bond to OH", "note": "Its own record lists a doubt. It includes the relay's own desorption.", "r²SCAN+rVV10": 1.11, "CCSD(T) on a cluster": 1.0, "HSE06-D3(BJ)": 1.03, "rev-vdW-DF2": 0.96, "RPBE": 0.97, "ωB97M-V on a cluster": 0.93}, {"member": "amorphous Si₂N₂O with 1.7 NH₂, 3.4 OH and 3.4 NH per nm²; site 1; (*NH)₂(*O)Si(OH); bond to OH", "note": "Only a later part of the step has a saddle."}, {"member": "α-quartz SiO₂(10-10) with 7.6 vicinal silanols per nm²; site 1; (*O)₃Si(OH); bond to OH", "note": "It includes the relay's own desorption. In r²SCAN+rVV10 its surface after the step lies 0.16 eV above the lowest product found, so a better way to the gas may need up to that much less.", "r²SCAN+rVV10": 1.2, "CCSD(T) on a cluster": 1.15, "HSE06-D3(BJ)": 1.17, "rev-vdW-DF2": 1.18, "RPBE": 1.52, "ωB97M-V on a cluster": 1.09}, {"member": "β-Si₃N₄(0001) with 6.0 OH and 6.0 NH per nm²; site 1; (*N)₂(*NH)Si(OH); bond to OH", "note": "No path was found."}], "agreement": {"margin": 0.03, "all methods but CCSD(T) on a cluster and RPBE and ωB97M-V on a cluster": {"on_each_member's_sign": {"agree": 8, "disagree": 0}, "on_each_pair's_order": {"agree": 18, "disagree": 3, "too_close_to_tell": 7}}, "all methods": {"on_each_member's_sign": {"agree": 8, "disagree": 0}, "on_each_pair's_order": {"agree": 6, "disagree": 14, "too_close_to_tell": 8}}, "HSE06-D3(BJ) against r²SCAN+rVV10": {"on_each_member's_sign": {"agree": 8, "disagree": 0}, "on_each_pair's_order": {"agree": 18, "disagree": 1, "too_close_to_tell": 9}, "mean_difference": -0.0375, "mean_absolute_difference_as_percent_of_the_mean_size": 5.6, "mean_absolute_difference_in_changes_between_members_as_percent_of_their_mean_size": 42.0}, "rev-vdW-DF2 against r²SCAN+rVV10": {"on_each_member's_sign": {"agree": 8, "disagree": 0}, "on_each_pair's_order": {"agree": 21, "disagree": 2, "too_close_to_tell": 5}, "mean_difference": -0.07, "mean_absolute_difference_as_percent_of_the_mean_size": 6.0, "mean_absolute_difference_in_changes_between_members_as_percent_of_their_mean_size": 22.7}, "RPBE against r²SCAN+rVV10": {"on_each_member's_sign": {"agree": 8, "disagree": 0}, "on_each_pair's_order": {"agree": 12, "disagree": 8, "too_close_to_tell": 8}, "mean_difference": -0.144, "mean_absolute_difference_as_percent_of_the_mean_size": 19.2, "mean_absolute_difference_in_changes_between_members_as_percent_of_their_mean_size": 171.2}, "ωB97M-V on a cluster against r²SCAN+rVV10": {"on_each_member's_sign": {"agree": 8, "disagree": 0}, "on_each_pair's_order": {"agree": 17, "disagree": 4, "too_close_to_tell": 7}, "mean_difference": -0.0662, "mean_absolute_difference_as_percent_of_the_mean_size": 9.1, "mean_absolute_difference_in_changes_between_members_as_percent_of_their_mean_size": 63.8}, "CCSD(T) on a cluster against r²SCAN+rVV10": {"on_each_member's_sign": {"agree": 6, "disagree": 0}, "on_each_pair's_order": {"agree": 7, "disagree": 3, "too_close_to_tell": 5}, "mean_difference": -0.0367, "mean_absolute_difference_as_percent_of_the_mean_size": 11.5, "mean_absolute_difference_in_changes_between_members_as_percent_of_their_mean_size": 91.4}}}, {"quantity": "the saddle's energy from the gas, in eV", "methods_and_checks": [{"for": ["Ge(100)-(2×1), with one OH and one H on each dimer, and every OH on the same side of the row; site 2; (*Ge)₂(*GeH)Ge(OH); bond to OH", "Si(111), with one OH on each top Si atom; site 1; (*Si)₃Si(OH); bond to OH", "Si₀.₅Ge₀.₅(100), with OH on each dimer's Si and H on its Ge, on alternate sides of the row; site 4; (*Ge)₂(*GeH)Si(OH); bond to OH", "Si₀.₅Ge₀.₅(100), with OH on each dimer's Si and H on its Ge, on alternate sides of the row; site 6; (*GeH)(*Si)₂Si(OH); bond to OH", "amorphous SiO₂ with 1.4 free OH per nm²; site 1; (*O)₃Si(OH); bond to OH", "amorphous SiO₂ with 1.4 free OH per nm²; site 2; (*O)₃Si(OH); bond to OH", "amorphous SiO₂ with 2.1 OSiMe₃ and 2.1 OH per nm²; site 2; (*O)₃Si(OH); bond to OH", "α-quartz SiO₂(10-10) with 7.6 vicinal silanols per nm²; site 1; (*O)₃Si(OH); bond to OH"], "about": "Plane-wave PAW DFT on slabs in VASP 6.6.1, with no zero-point terms. A learned potential proposed the structures, r²SCAN+rVV10 converged them, and any other method is a single point on those. Where 17 saddles from the same search were set against experiments, mostly for small molecules on silicon and metals, r²SCAN+rVV10's energy from the gas was off by 0.38 eV on average (70% of their mean size), and too low in 16. Against seven measured activation energies of eliminations from silanes, halodisilanes and germanes in the gas, r²SCAN+rVV10 with zero-point terms was off by 0.18 eV on average (8%), and missed our mark on the changes between like reactions (0.28 eV off, or about 100% of their mean size). On those molecules ωB97M-V (7%) and CCSD(T) (5%) met our marks. The highest step of one atom's removal didn't predict the measured activation energies of eight whole etches of Si and SiO₂, and missed our mark. Three of those, all by halogens or their atoms, had a stage for which no path to a stable product was found, and the other five were off by 0.8 eV on average (about 80%). These checks, and any counts of repeated searches, are from calculations in our DFT code, another code. The quickest 26 of 28 steps that were searched afresh in both codes had the same sort of outcome, though in one a search found only a part of the path. Their r²SCAN+rVV10 barriers and other energies differed by a mean 0.018 eV (under 2%), and by at most 0.05 eV but for two reaction energies (0.13 and 0.28 eV), whose searches probably found different products. The other 2 weren't compared. RPBE has no dispersion term, so can put a state that dispersion binds, as it does a large adsorbed molecule, far too high. The methods' agreement is therefore also counted without it. A value “on a cluster” is a hybrid's on the slab, corrected to the named method on a cluster that is cut from it, and so isn't independent of that hybrid's."}, {"for": ["amorphous Si₂N₂O with 1.7 NH₂, 3.4 OH and 3.4 NH per nm²; site 1; (*NH)₂(*O)Si(OH); bond to OH", "β-Si₃N₄(0001) with 6.0 OH and 6.0 NH per nm²; site 1; (*N)₂(*NH)Si(OH); bond to OH"], "about": "Plane-wave PAW DFT on slabs in VASP 6.6.1, with no zero-point terms. A learned potential proposed the structures, r²SCAN+rVV10 converged them, and any other method is a single point on those. Where 17 saddles from the same search were set against experiments, mostly for small molecules on silicon and metals, r²SCAN+rVV10's energy from the gas was off by 0.38 eV on average (70% of their mean size), and too low in 16. Against seven measured activation energies of eliminations from silanes, halodisilanes and germanes in the gas, r²SCAN+rVV10 with zero-point terms was off by 0.18 eV on average (8%), and missed our mark on the changes between like reactions (0.28 eV off, or about 100% of their mean size). On those molecules ωB97M-V (7%) and CCSD(T) (5%) met our marks. The highest step of one atom's removal didn't predict the measured activation energies of eight whole etches of Si and SiO₂, and missed our mark. Three of those, all by halogens or their atoms, had a stage for which no path to a stable product was found, and the other five were off by 0.8 eV on average (about 80%). These checks, and any counts of repeated searches, are from calculations in our DFT code, another code. The quickest 26 of 28 steps that were searched afresh in both codes had the same sort of outcome, though in one a search found only a part of the path. Their r²SCAN+rVV10 barriers and other energies differed by a mean 0.018 eV (under 2%), and by at most 0.05 eV but for two reaction energies (0.13 and 0.28 eV), whose searches probably found different products. The other 2 weren't compared. RPBE has no dispersion term, so can put a state that dispersion binds, as it does a large adsorbed molecule, far too high. The methods' agreement is therefore also counted without it."}], "members": [{"member": "Ge(100)-(2×1), with one OH and one H on each dimer, and every OH on the same side of the row; site 2; (*Ge)₂(*GeH)Ge(OH); bond to OH", "r²SCAN+rVV10": -1.08, "CCSD(T) on a cluster": -0.65, "HSE06-D3(BJ)": -0.83, "rev-vdW-DF2": -1.01, "RPBE": -0.36, "ωB97M-V on a cluster": -0.87}, {"member": "Si(111), with one OH on each top Si atom; site 1; (*Si)₃Si(OH); bond to OH", "note": "Its own record lists a doubt.", "r²SCAN+rVV10": -0.66, "CCSD(T) on a cluster": -0.18, "HSE06-D3(BJ)": -0.37, "rev-vdW-DF2": -0.61, "RPBE": 0.34, "ωB97M-V on a cluster": -0.4}, {"member": "Si₀.₅Ge₀.₅(100), with OH on each dimer's Si and H on its Ge, on alternate sides of the row; site 4; (*Ge)₂(*GeH)Si(OH); bond to OH", "note": "Its own record lists a doubt.", "r²SCAN+rVV10": -0.43, "CCSD(T) on a cluster": 0.02, "HSE06-D3(BJ)": -0.2, "rev-vdW-DF2": -0.42, "RPBE": 0.3, "ωB97M-V on a cluster": -0.19}, {"member": "Si₀.₅Ge₀.₅(100), with OH on each dimer's Si and H on its Ge, on alternate sides of the row; site 6; (*GeH)(*Si)₂Si(OH); bond to OH", "note": "Its own record lists a doubt.", "r²SCAN+rVV10": -0.55, "CCSD(T) on a cluster": -0.09, "HSE06-D3(BJ)": -0.29, "rev-vdW-DF2": -0.53, "RPBE": 0.36, "ωB97M-V on a cluster": -0.31}, {"member": "amorphous SiO₂ with 1.4 free OH per nm²; site 1; (*O)₃Si(OH); bond to OH", "note": "Its own record lists a doubt. Its adsorbed state has a molecule bonded to another atom than the reacting one, and a rise from there includes any release of that. ", "r²SCAN+rVV10": -0.42, "HSE06-D3(BJ)": -0.22, "rev-vdW-DF2": -0.3, "RPBE": 0.33, "ωB97M-V on a cluster": -0.19}, {"member": "amorphous SiO₂ with 1.4 free OH per nm²; site 2; (*O)₃Si(OH); bond to OH", "note": "Its own record lists a doubt.", "r²SCAN+rVV10": -0.41, "HSE06-D3(BJ)": -0.19, "rev-vdW-DF2": -0.33, "RPBE": 0.5, "ωB97M-V on a cluster": -0.15}, {"member": "amorphous SiO₂ with 2.1 OSiMe₃ and 2.1 OH per nm²; site 2; (*O)₃Si(OH); bond to OH", "note": "Its own record lists a doubt.", "r²SCAN+rVV10": -0.23, "CCSD(T) on a cluster": 0.06, "HSE06-D3(BJ)": 0.02, "rev-vdW-DF2": -0.08, "RPBE": 0.66, "ωB97M-V on a cluster": -0.05}, {"member": "amorphous Si₂N₂O with 1.7 NH₂, 3.4 OH and 3.4 NH per nm²; site 1; (*NH)₂(*O)Si(OH); bond to OH", "note": "Only a later part of the step has a saddle."}, {"member": "α-quartz SiO₂(10-10) with 7.6 vicinal silanols per nm²; site 1; (*O)₃Si(OH); bond to OH", "r²SCAN+rVV10": -0.23, "CCSD(T) on a cluster": 0.17, "HSE06-D3(BJ)": 0.0, "rev-vdW-DF2": -0.09, "RPBE": 0.85, "ωB97M-V on a cluster": -0.02}, {"member": "β-Si₃N₄(0001) with 6.0 OH and 6.0 NH per nm²; site 1; (*N)₂(*NH)Si(OH); bond to OH", "note": "No path was found."}], "agreement": {"margin": 0.03, "all methods but CCSD(T) on a cluster and RPBE and ωB97M-V on a cluster": {"on_each_member's_sign": {"agree": 6, "disagree": 0, "too_close_to_tell": 2}, "on_each_pair's_order": {"agree": 24, "disagree": 0, "too_close_to_tell": 4}}, "all methods": {"on_each_member's_sign": {"agree": 1, "disagree": 7}, "on_each_pair's_order": {"agree": 19, "disagree": 2, "too_close_to_tell": 7}}, "HSE06-D3(BJ) against r²SCAN+rVV10": {"on_each_member's_sign": {"agree": 6, "disagree": 0, "too_close_to_tell": 2}, "on_each_pair's_order": {"agree": 24, "disagree": 0, "too_close_to_tell": 4}, "mean_difference": 0.241, "mean_absolute_difference_as_percent_of_the_mean_size": 48.1, "mean_absolute_difference_in_changes_between_members_as_percent_of_their_mean_size": 10.7}, "rev-vdW-DF2 against r²SCAN+rVV10": {"on_each_member's_sign": {"agree": 8, "disagree": 0}, "on_each_pair's_order": {"agree": 24, "disagree": 0, "too_close_to_tell": 4}, "mean_difference": 0.08, "mean_absolute_difference_as_percent_of_the_mean_size": 16.0, "mean_absolute_difference_in_changes_between_members_as_percent_of_their_mean_size": 21.1}, "RPBE against r²SCAN+rVV10": {"on_each_member's_sign": {"agree": 1, "disagree": 7}, "on_each_pair's_order": {"agree": 19, "disagree": 2, "too_close_to_tell": 7}, "mean_difference": 0.874, "mean_absolute_difference_as_percent_of_the_mean_size": 174.3, "mean_absolute_difference_in_changes_between_members_as_percent_of_their_mean_size": 51.2}, "ωB97M-V on a cluster against r²SCAN+rVV10": {"on_each_member's_sign": {"agree": 7, "disagree": 0, "too_close_to_tell": 1}, "on_each_pair's_order": {"agree": 24, "disagree": 0, "too_close_to_tell": 4}, "mean_difference": 0.229, "mean_absolute_difference_as_percent_of_the_mean_size": 45.6, "mean_absolute_difference_in_changes_between_members_as_percent_of_their_mean_size": 10.7}, "CCSD(T) on a cluster against r²SCAN+rVV10": {"on_each_member's_sign": {"agree": 3, "disagree": 2, "too_close_to_tell": 1}, "on_each_pair's_order": {"agree": 14, "disagree": 0, "too_close_to_tell": 1}, "mean_difference": 0.418, "mean_absolute_difference_as_percent_of_the_mean_size": 78.9, "mean_absolute_difference_in_changes_between_members_as_percent_of_their_mean_size": 20.3}}}, {"quantity": "the adsorption energy, in eV", "methods_and_checks": [{"for": ["Ge(100)-(2×1), with one OH and one H on each dimer, and every OH on the same side of the row; site 2; (*Ge)₂(*GeH)Ge(OH); bond to OH", "Si(111), with one OH on each top Si atom; site 1; (*Si)₃Si(OH); bond to OH", "Si₀.₅Ge₀.₅(100), with OH on each dimer's Si and H on its Ge, on alternate sides of the row; site 4; (*Ge)₂(*GeH)Si(OH); bond to OH", "Si₀.₅Ge₀.₅(100), with OH on each dimer's Si and H on its Ge, on alternate sides of the row; site 6; (*GeH)(*Si)₂Si(OH); bond to OH", "amorphous SiO₂ with 1.4 free OH per nm²; site 1; (*O)₃Si(OH); bond to OH", "amorphous SiO₂ with 1.4 free OH per nm²; site 2; (*O)₃Si(OH); bond to OH", "amorphous SiO₂ with 2.1 OSiMe₃ and 2.1 OH per nm²; site 2; (*O)₃Si(OH); bond to OH", "α-quartz SiO₂(10-10) with 7.6 vicinal silanols per nm²; site 1; (*O)₃Si(OH); bond to OH"], "about": "Plane-wave PAW DFT on slabs in VASP 6.6.1, with no zero-point terms. A learned potential proposed the structures, r²SCAN+rVV10 converged them, and any other method is a single point on those. Where 17 saddles from the same search were set against experiments, mostly for small molecules on silicon and metals, r²SCAN+rVV10's energy from the gas was off by 0.38 eV on average (70% of their mean size), and too low in 16. Against seven measured activation energies of eliminations from silanes, halodisilanes and germanes in the gas, r²SCAN+rVV10 with zero-point terms was off by 0.18 eV on average (8%), and missed our mark on the changes between like reactions (0.28 eV off, or about 100% of their mean size). On those molecules ωB97M-V (7%) and CCSD(T) (5%) met our marks. The highest step of one atom's removal didn't predict the measured activation energies of eight whole etches of Si and SiO₂, and missed our mark. Three of those, all by halogens or their atoms, had a stage for which no path to a stable product was found, and the other five were off by 0.8 eV on average (about 80%). These checks, and any counts of repeated searches, are from calculations in our DFT code, another code. The quickest 26 of 28 steps that were searched afresh in both codes had the same sort of outcome, though in one a search found only a part of the path. Their r²SCAN+rVV10 barriers and other energies differed by a mean 0.018 eV (under 2%), and by at most 0.05 eV but for two reaction energies (0.13 and 0.28 eV), whose searches probably found different products. The other 2 weren't compared. RPBE has no dispersion term, so can put a state that dispersion binds, as it does a large adsorbed molecule, far too high. The methods' agreement is therefore also counted without it. A value “on a cluster” is a hybrid's on the slab, corrected to the named method on a cluster that is cut from it, and so isn't independent of that hybrid's."}, {"for": ["amorphous Si₂N₂O with 1.7 NH₂, 3.4 OH and 3.4 NH per nm²; site 1; (*NH)₂(*O)Si(OH); bond to OH"], "about": "Plane-wave PAW DFT on slabs in VASP 6.6.1, with no zero-point terms. A learned potential proposed the structures, r²SCAN+rVV10 converged them, and any other method is a single point on those. Where 17 saddles from the same search were set against experiments, mostly for small molecules on silicon and metals, r²SCAN+rVV10's energy from the gas was off by 0.38 eV on average (70% of their mean size), and too low in 16. Against seven measured activation energies of eliminations from silanes, halodisilanes and germanes in the gas, r²SCAN+rVV10 with zero-point terms was off by 0.18 eV on average (8%), and missed our mark on the changes between like reactions (0.28 eV off, or about 100% of their mean size). On those molecules ωB97M-V (7%) and CCSD(T) (5%) met our marks. The highest step of one atom's removal didn't predict the measured activation energies of eight whole etches of Si and SiO₂, and missed our mark. Three of those, all by halogens or their atoms, had a stage for which no path to a stable product was found, and the other five were off by 0.8 eV on average (about 80%). These checks, and any counts of repeated searches, are from calculations in our DFT code, another code. The quickest 26 of 28 steps that were searched afresh in both codes had the same sort of outcome, though in one a search found only a part of the path. Their r²SCAN+rVV10 barriers and other energies differed by a mean 0.018 eV (under 2%), and by at most 0.05 eV but for two reaction energies (0.13 and 0.28 eV), whose searches probably found different products. The other 2 weren't compared. RPBE has no dispersion term, so can put a state that dispersion binds, as it does a large adsorbed molecule, far too high. The methods' agreement is therefore also counted without it."}], "members": [{"member": "Ge(100)-(2×1), with one OH and one H on each dimer, and every OH on the same side of the row; site 2; (*Ge)₂(*GeH)Ge(OH); bond to OH", "r²SCAN+rVV10": -1.7, "CCSD(T) on a cluster": -1.45, "HSE06-D3(BJ)": -1.54, "rev-vdW-DF2": -1.63, "RPBE": -0.94, "ωB97M-V on a cluster": -1.53}, {"member": "Si(111), with one OH on each top Si atom; site 1; (*Si)₃Si(OH); bond to OH", "note": "Its own record lists a doubt.", "r²SCAN+rVV10": -1.69, "CCSD(T) on a cluster": -1.43, "HSE06-D3(BJ)": -1.53, "rev-vdW-DF2": -1.61, "RPBE": -0.83, "ωB97M-V on a cluster": -1.5}, {"member": "Si₀.₅Ge₀.₅(100), with OH on each dimer's Si and H on its Ge, on alternate sides of the row; site 4; (*Ge)₂(*GeH)Si(OH); bond to OH", "note": "Its own record lists a doubt.", "r²SCAN+rVV10": -1.43, "CCSD(T) on a cluster": -1.23, "HSE06-D3(BJ)": -1.29, "rev-vdW-DF2": -1.35, "RPBE": -0.66, "ωB97M-V on a cluster": -1.28}, {"member": "Si₀.₅Ge₀.₅(100), with OH on each dimer's Si and H on its Ge, on alternate sides of the row; site 6; (*GeH)(*Si)₂Si(OH); bond to OH", "note": "Its own record lists a doubt.", "r²SCAN+rVV10": -1.46, "CCSD(T) on a cluster": -1.26, "HSE06-D3(BJ)": -1.32, "rev-vdW-DF2": -1.39, "RPBE": -0.68, "ωB97M-V on a cluster": -1.31}, {"member": "amorphous SiO₂ with 1.4 free OH per nm²; site 1; (*O)₃Si(OH); bond to OH", "note": "Its own record lists a doubt. Its adsorbed state has a molecule bonded to another atom than the reacting one, and a rise from there includes any release of that. ", "r²SCAN+rVV10": -1.46, "HSE06-D3(BJ)": -1.27, "rev-vdW-DF2": -1.31, "RPBE": -0.66, "ωB97M-V on a cluster": -1.3}, {"member": "amorphous SiO₂ with 1.4 free OH per nm²; site 2; (*O)₃Si(OH); bond to OH", "note": "Its own record lists a doubt.", "r²SCAN+rVV10": -1.38, "HSE06-D3(BJ)": -1.22, "rev-vdW-DF2": -1.25, "RPBE": -0.44, "ωB97M-V on a cluster": -1.19}, {"member": "amorphous SiO₂ with 2.1 OSiMe₃ and 2.1 OH per nm²; site 2; (*O)₃Si(OH); bond to OH", "note": "Its own record lists a doubt.", "r²SCAN+rVV10": -1.18, "CCSD(T) on a cluster": -0.94, "HSE06-D3(BJ)": -1.01, "rev-vdW-DF2": -1.04, "RPBE": -0.31, "ωB97M-V on a cluster": -0.98}, {"member": "amorphous Si₂N₂O with 1.7 NH₂, 3.4 OH and 3.4 NH per nm²; site 1; (*NH)₂(*O)Si(OH); bond to OH", "note": "Its own record lists a doubt. Its path starts with one bond already parted, for which no saddle was located.", "r²SCAN+rVV10": -1.78, "HSE06-D3(BJ)": -1.6, "rev-vdW-DF2": -1.68, "RPBE": -0.98}, {"member": "α-quartz SiO₂(10-10) with 7.6 vicinal silanols per nm²; site 1; (*O)₃Si(OH); bond to OH", "r²SCAN+rVV10": -1.18, "CCSD(T) on a cluster": -0.99, "HSE06-D3(BJ)": -1.11, "rev-vdW-DF2": -1.1, "RPBE": -0.67, "ωB97M-V on a cluster": -1.05}], "agreement": {"margin": 0.03, "all methods but CCSD(T) on a cluster and RPBE and ωB97M-V on a cluster": {"on_each_member's_sign": {"agree": 9, "disagree": 0}, "on_each_pair's_order": {"agree": 31, "disagree": 0, "too_close_to_tell": 5}}, "all methods": {"on_each_member's_sign": {"agree": 9, "disagree": 0}, "on_each_pair's_order": {"agree": 27, "disagree": 1, "too_close_to_tell": 8}}, "HSE06-D3(BJ) against r²SCAN+rVV10": {"on_each_member's_sign": {"agree": 9, "disagree": 0}, "on_each_pair's_order": {"agree": 31, "disagree": 0, "too_close_to_tell": 5}, "mean_difference": 0.152, "mean_absolute_difference_as_percent_of_the_mean_size": 10.3, "mean_absolute_difference_in_changes_between_members_as_percent_of_their_mean_size": 14.3}, "rev-vdW-DF2 against r²SCAN+rVV10": {"on_each_member's_sign": {"agree": 9, "disagree": 0}, "on_each_pair's_order": {"agree": 31, "disagree": 0, "too_close_to_tell": 5}, "mean_difference": 0.1, "mean_absolute_difference_as_percent_of_the_mean_size": 6.8, "mean_absolute_difference_in_changes_between_members_as_percent_of_their_mean_size": 14.1}, "RPBE against r²SCAN+rVV10": {"on_each_member's_sign": {"agree": 9, "disagree": 0}, "on_each_pair's_order": {"agree": 27, "disagree": 1, "too_close_to_tell": 8}, "mean_difference": 0.788, "mean_absolute_difference_as_percent_of_the_mean_size": 53.5, "mean_absolute_difference_in_changes_between_members_as_percent_of_their_mean_size": 48.8}, "ωB97M-V on a cluster against r²SCAN+rVV10": {"on_each_member's_sign": {"agree": 8, "disagree": 0}, "on_each_pair's_order": {"agree": 23, "disagree": 0, "too_close_to_tell": 5}, "mean_difference": 0.167, "mean_absolute_difference_as_percent_of_the_mean_size": 11.7, "mean_absolute_difference_in_changes_between_members_as_percent_of_their_mean_size": 12.7}, "CCSD(T) on a cluster against r²SCAN+rVV10": {"on_each_member's_sign": {"agree": 6, "disagree": 0}, "on_each_pair's_order": {"agree": 12, "disagree": 0, "too_close_to_tell": 3}, "mean_difference": 0.223, "mean_absolute_difference_as_percent_of_the_mean_size": 15.5, "mean_absolute_difference_in_changes_between_members_as_percent_of_their_mean_size": 13.0}}}, {"quantity": "the reaction energy, in eV", "methods_and_checks": [{"for": ["Ge(100)-(2×1), with one OH and one H on each dimer, and every OH on the same side of the row; site 2; (*Ge)₂(*GeH)Ge(OH); bond to OH", "Si(111), with one OH on each top Si atom; site 1; (*Si)₃Si(OH); bond to OH", "Si₀.₅Ge₀.₅(100), with OH on each dimer's Si and H on its Ge, on alternate sides of the row; site 4; (*Ge)₂(*GeH)Si(OH); bond to OH", "Si₀.₅Ge₀.₅(100), with OH on each dimer's Si and H on its Ge, on alternate sides of the row; site 6; (*GeH)(*Si)₂Si(OH); bond to OH", "amorphous SiO₂ with 1.4 free OH per nm²; site 1; (*O)₃Si(OH); bond to OH", "amorphous SiO₂ with 1.4 free OH per nm²; site 2; (*O)₃Si(OH); bond to OH", "amorphous SiO₂ with 2.1 OSiMe₃ and 2.1 OH per nm²; site 2; (*O)₃Si(OH); bond to OH", "α-quartz SiO₂(10-10) with 7.6 vicinal silanols per nm²; site 1; (*O)₃Si(OH); bond to OH"], "about": "Plane-wave PAW DFT on slabs in VASP 6.6.1, with no zero-point terms. A learned potential proposed the structures, r²SCAN+rVV10 converged them, and any other method is a single point on those. Where 17 saddles from the same search were set against experiments, mostly for small molecules on silicon and metals, r²SCAN+rVV10's energy from the gas was off by 0.38 eV on average (70% of their mean size), and too low in 16. Against seven measured activation energies of eliminations from silanes, halodisilanes and germanes in the gas, r²SCAN+rVV10 with zero-point terms was off by 0.18 eV on average (8%), and missed our mark on the changes between like reactions (0.28 eV off, or about 100% of their mean size). On those molecules ωB97M-V (7%) and CCSD(T) (5%) met our marks. The highest step of one atom's removal didn't predict the measured activation energies of eight whole etches of Si and SiO₂, and missed our mark. Three of those, all by halogens or their atoms, had a stage for which no path to a stable product was found, and the other five were off by 0.8 eV on average (about 80%). These checks, and any counts of repeated searches, are from calculations in our DFT code, another code. The quickest 26 of 28 steps that were searched afresh in both codes had the same sort of outcome, though in one a search found only a part of the path. Their r²SCAN+rVV10 barriers and other energies differed by a mean 0.018 eV (under 2%), and by at most 0.05 eV but for two reaction energies (0.13 and 0.28 eV), whose searches probably found different products. The other 2 weren't compared. RPBE has no dispersion term, so can put a state that dispersion binds, as it does a large adsorbed molecule, far too high. The methods' agreement is therefore also counted without it. A value “on a cluster” is a hybrid's on the slab, corrected to the named method on a cluster that is cut from it, and so isn't independent of that hybrid's."}, {"for": ["amorphous Si₂N₂O with 1.7 NH₂, 3.4 OH and 3.4 NH per nm²; site 1; (*NH)₂(*O)Si(OH); bond to OH", "β-Si₃N₄(0001) with 6.0 OH and 6.0 NH per nm²; site 1; (*N)₂(*NH)Si(OH); bond to OH"], "about": "Plane-wave PAW DFT on slabs in VASP 6.6.1, with no zero-point terms. A learned potential proposed the structures, r²SCAN+rVV10 converged them, and any other method is a single point on those. Where 17 saddles from the same search were set against experiments, mostly for small molecules on silicon and metals, r²SCAN+rVV10's energy from the gas was off by 0.38 eV on average (70% of their mean size), and too low in 16. Against seven measured activation energies of eliminations from silanes, halodisilanes and germanes in the gas, r²SCAN+rVV10 with zero-point terms was off by 0.18 eV on average (8%), and missed our mark on the changes between like reactions (0.28 eV off, or about 100% of their mean size). On those molecules ωB97M-V (7%) and CCSD(T) (5%) met our marks. The highest step of one atom's removal didn't predict the measured activation energies of eight whole etches of Si and SiO₂, and missed our mark. Three of those, all by halogens or their atoms, had a stage for which no path to a stable product was found, and the other five were off by 0.8 eV on average (about 80%). These checks, and any counts of repeated searches, are from calculations in our DFT code, another code. The quickest 26 of 28 steps that were searched afresh in both codes had the same sort of outcome, though in one a search found only a part of the path. Their r²SCAN+rVV10 barriers and other energies differed by a mean 0.018 eV (under 2%), and by at most 0.05 eV but for two reaction energies (0.13 and 0.28 eV), whose searches probably found different products. The other 2 weren't compared. RPBE has no dispersion term, so can put a state that dispersion binds, as it does a large adsorbed molecule, far too high. The methods' agreement is therefore also counted without it."}], "members": [{"member": "Ge(100)-(2×1), with one OH and one H on each dimer, and every OH on the same side of the row; site 2; (*Ge)₂(*GeH)Ge(OH); bond to OH", "r²SCAN+rVV10": -0.27, "CCSD(T) on a cluster": -0.2, "HSE06-D3(BJ)": -0.23, "rev-vdW-DF2": -0.28, "RPBE": -0.35, "ωB97M-V on a cluster": -0.26}, {"member": "Si(111), with one OH on each top Si atom; site 1; (*Si)₃Si(OH); bond to OH", "note": "Its own record lists a doubt.", "r²SCAN+rVV10": -0.31, "CCSD(T) on a cluster": -0.29, "HSE06-D3(BJ)": -0.27, "rev-vdW-DF2": -0.28, "RPBE": -0.37, "ωB97M-V on a cluster": -0.3}, {"member": "Si₀.₅Ge₀.₅(100), with OH on each dimer's Si and H on its Ge, on alternate sides of the row; site 4; (*Ge)₂(*GeH)Si(OH); bond to OH", "note": "Its own record lists a doubt.", "r²SCAN+rVV10": -0.38, "CCSD(T) on a cluster": -0.35, "HSE06-D3(BJ)": -0.33, "rev-vdW-DF2": -0.36, "RPBE": -0.43, "ωB97M-V on a cluster": -0.36}, {"member": "Si₀.₅Ge₀.₅(100), with OH on each dimer's Si and H on its Ge, on alternate sides of the row; site 6; (*GeH)(*Si)₂Si(OH); bond to OH", "note": "Its own record lists a doubt.", "r²SCAN+rVV10": -0.4, "CCSD(T) on a cluster": -0.38, "HSE06-D3(BJ)": -0.36, "rev-vdW-DF2": -0.38, "RPBE": -0.45, "ωB97M-V on a cluster": -0.39}, {"member": "amorphous SiO₂ with 1.4 free OH per nm²; site 1; (*O)₃Si(OH); bond to OH", "note": "Its own record lists a doubt. Its adsorbed state has a molecule bonded to another atom than the reacting one, and a rise from there includes any release of that. ", "r²SCAN+rVV10": -0.4, "HSE06-D3(BJ)": -0.36, "rev-vdW-DF2": -0.36, "RPBE": -0.43, "ωB97M-V on a cluster": -0.38}, {"member": "amorphous SiO₂ with 1.4 free OH per nm²; site 2; (*O)₃Si(OH); bond to OH", "note": "Its own record lists a doubt.", "r²SCAN+rVV10": -0.42, "HSE06-D3(BJ)": -0.38, "rev-vdW-DF2": -0.38, "RPBE": -0.45, "ωB97M-V on a cluster": -0.4}, {"member": "amorphous SiO₂ with 2.1 OSiMe₃ and 2.1 OH per nm²; site 2; (*O)₃Si(OH); bond to OH", "note": "Its own record lists a doubt.", "r²SCAN+rVV10": -0.15, "CCSD(T) on a cluster": -0.09, "HSE06-D3(BJ)": -0.07, "rev-vdW-DF2": -0.09, "RPBE": -0.22, "ωB97M-V on a cluster": -0.09}, {"member": "amorphous Si₂N₂O with 1.7 NH₂, 3.4 OH and 3.4 NH per nm²; site 1; (*NH)₂(*O)Si(OH); bond to OH", "note": "Its own record lists a doubt.", "r²SCAN+rVV10": -0.28, "HSE06-D3(BJ)": -0.24, "rev-vdW-DF2": -0.25, "RPBE": -0.38}, {"member": "α-quartz SiO₂(10-10) with 7.6 vicinal silanols per nm²; site 1; (*O)₃Si(OH); bond to OH", "note": "It's to the lowest product found. The path's own is +0.03 eV in r²SCAN+rVV10. ", "r²SCAN+rVV10": -0.14, "HSE06-D3(BJ)": -0.1, "rev-vdW-DF2": -0.06, "RPBE": -0.16}, {"member": "β-Si₃N₄(0001) with 6.0 OH and 6.0 NH per nm²; site 1; (*N)₂(*NH)Si(OH); bond to OH", "note": "Its own record lists a doubt.", "r²SCAN+rVV10": -0.33, "HSE06-D3(BJ)": -0.27, "rev-vdW-DF2": -0.28, "RPBE": -0.42}], "agreement": {"margin": 0.03, "all methods but CCSD(T) on a cluster and RPBE and ωB97M-V on a cluster": {"on_each_member's_sign": {"agree": 10, "disagree": 0}, "on_each_pair's_order": {"agree": 32, "disagree": 0, "too_close_to_tell": 13}}, "all methods": {"on_each_member's_sign": {"agree": 10, "disagree": 0}, "on_each_pair's_order": {"agree": 28, "disagree": 0, "too_close_to_tell": 17}}, "HSE06-D3(BJ) against r²SCAN+rVV10": {"on_each_member's_sign": {"agree": 10, "disagree": 0}, "on_each_pair's_order": {"agree": 35, "disagree": 0, "too_close_to_tell": 10}, "mean_difference": 0.047, "mean_absolute_difference_as_percent_of_the_mean_size": 15.3, "mean_absolute_difference_in_changes_between_members_as_percent_of_their_mean_size": 10.5}, "rev-vdW-DF2 against r²SCAN+rVV10": {"on_each_member's_sign": {"agree": 10, "disagree": 0}, "on_each_pair's_order": {"agree": 32, "disagree": 0, "too_close_to_tell": 13}, "mean_difference": 0.036, "mean_absolute_difference_as_percent_of_the_mean_size": 12.3, "mean_absolute_difference_in_changes_between_members_as_percent_of_their_mean_size": 24.4}, "RPBE against r²SCAN+rVV10": {"on_each_member's_sign": {"agree": 10, "disagree": 0}, "on_each_pair's_order": {"agree": 30, "disagree": 0, "too_close_to_tell": 15}, "mean_difference": -0.058, "mean_absolute_difference_as_percent_of_the_mean_size": 18.8, "mean_absolute_difference_in_changes_between_members_as_percent_of_their_mean_size": 27.9}, "ωB97M-V on a cluster against r²SCAN+rVV10": {"on_each_member's_sign": {"agree": 7, "disagree": 0}, "on_each_pair's_order": {"agree": 16, "disagree": 0, "too_close_to_tell": 5}, "mean_difference": 0.0214, "mean_absolute_difference_as_percent_of_the_mean_size": 6.4, "mean_absolute_difference_in_changes_between_members_as_percent_of_their_mean_size": 15.5}, "CCSD(T) on a cluster against r²SCAN+rVV10": {"on_each_member's_sign": {"agree": 5, "disagree": 0}, "on_each_pair's_order": {"agree": 9, "disagree": 0, "too_close_to_tell": 1}, "mean_difference": 0.04, "mean_absolute_difference_as_percent_of_the_mean_size": 13.2, "mean_absolute_difference_in_changes_between_members_as_percent_of_their_mean_size": 23.0}}}]}